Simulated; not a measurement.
{"formula": "V6Mo5Ge", "space_group": "Immm", "property": "plasma frequency and Fermi velocity", "method": {"name": "r²SCAN", "program": "The DFT code and BoltzTraP2 26.3.1", "known_error": "In our tests on 28 metals, its plasma frequencies missed the measured ones by 13% in the median and were mostly too high, most of all in the magnets Fe and FeSn, at 1.7 and 2.6 times the measured."}, "notes": ["BoltzTraP2 interpolated the bands from 1331 irreducible k-points. The sums over the Fermi surface are at 300 K, without spin–orbit coupling. The plasma frequency is Drude's, unscreened. All electrons are taken to have one mean free path λ, which isn't calculated. Correlations that make electrons heavier are left out."], "structure": {"cell": {"a": 4.295, "b": 6.125, "c": 12.973}, "sites": [["V", "4g", 0, 0.2397, 0], ["V", "8l", 0, 0.2528, 0.3314], ["Mo", "2b", 0, 0.5, 0.5], ["Mo", "4i", 0, 0, 0.1689], ["Mo", "4j", 0.5, 0, 0.3403], ["Ge", "2c", 0.5, 0.5, 0]], "relaxed_in": "r²SCAN", "starting_structure": "a calculated one from the Alexandria database"}, "values": {"plasma_frequency_eV": 3.72, "rms_fermi_velocity_1e5_m_per_s": 3.54, "resistivity_times_mean_free_path_1e-16_ohm_m2": 13.7, "lowest_plasma_frequency_eV": 3.45, "highest_plasma_frequency_eV": 4.03, "resistivity_times_mean_free_path_along_best_axis_1e-16_ohm_m2": 11.3, "resistivity_times_mean_free_path_along_worst_axis_1e-16_ohm_m2": 15.4}, "ground_state": {"method": "r²SCAN", "program": "dft", "energy_above_hull_meV_per_atom": 44, "magnetic_order": "none"}, "notes_on_the_results": {"notes": ["The plasma frequency is 4.03 eV along b, 3.67 along c and 3.45 along a, with a root mean square of 3.72. On their own k-mesh, these sums have 0.60 states per eV and atom at the Fermi level.", "The resistivity times λ is 11.3 × 10⁻¹⁶ Ω m² along b, 15.2 along c and 15.4 along a, with a harmonic mean of 13.7."]}, "run_times": {"this_property": ["r²SCAN single point with band energies, 8 runs (12 atoms, 243 k-points): from 13 s (bands at 93 k-points) to 25 s (bands at 666 k-points) on 16 vCPUs (AMD EPYC), summing to 2.7 min.", "BoltzTraP2, band interpolation and Boltzmann transport, 4 runs (12 atoms): from 4 s (9 bands, 93 irreducible k-points) to 12 s (10 bands, 1,331 irreducible k-points) on 4 vCPUs (Intel Xeon), summing to 24 s.", "Together these used 44 vCPU-minutes."]}}